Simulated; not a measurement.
{"formula": "Ga3O3(PO4)", "space_group": "R3m", "property": "point defect", "of": {"defect": "Mg on Ga's site"}, "method": {"name": "r²SCAN supercell at one k-point, searched from several starting structures in PBEsol, relaxed in VASP, given its energies by single points in our DFT code, corrected for its size, and set against HSE06's band edges", "program": "VASP 6.6.1 for the supercells' structures, with our DFT code for their energies, our DFT code for the band edges and the permittivity, and pydefect 0.10.1 for the correction", "known_error": "Twenty-four acceptors' levels were 0.26 eV from measured ones on average, and mostly too deep, and localised holes were up to 0.8 eV too deep; formation energies were 0.5 eV off for Schottky and Frenkel pairs, nearly all in halides, and a like calculation of neutral oxygen vacancies was 0.8 eV off. All those tests but the oxygen vacancies' had VASP's energies for the supercells, and not our DFT code's. The cells weren't relaxed again in our DFT code, which would usually change the energies only slightly. A capture's relaxation and emission peak are more sensitive to that."}, "notes": ["Charges from +1 to −1 were calculated, in a supercell of 88 atoms whose images lie 10.2 Å apart. There, at one mean-value k-point, away from Γ, VASP relaxed ten defect structures with PBEsol, and then, with r²SCAN, the best at each charge that the defect held. A relaxation stops, often at its first step in the second functional, once it is predicted to gain under 4 meV more in the first or 8 meV in the second, and that gain is counted. One that runs out of steps may have up to 50 meV left. The size correction (after Kumagai and Oba) uses a static permittivity of 7.6 to 9.4 by axis.", "The remaining notes are on the crystal's structure and ground state.", "The gap in r²SCAN is typically 20 to 30% too narrow, by our tests."], "caution": "Some of these results are doubtful; see the notes after them.", "values": {"host_band_gap_eV": 5.43, "stable_charges": [0, -1], "further_charges_may_be_stable": true, "transition_levels": [{"charges": "0/-1", "above_valence_band_eV": 1.85, "below_conduction_band_eV": 3.58, "kind": "hole localised at the defect"}], "formation_energy_with_fermi_level_at_valence_band_top_eV": {"0": 1.94, "-1": 3.79}, "formation_energy_with_fermi_level_in_mid_gap_eV": 1.08, "growth_for_these_energies": {"favours_the_defect": "most", "chemical_potentials_from_elements_at_0_K_eV": {"Mg": -5.49, "Ga": -3.57}, "in_equilibrium_with": ["O₂ gas at 1000 K and 1 bar", "solid Ga₂O₃ from the Materials Project", "solid Mg₃(PO₄)₂ from the Materials Project"]}, "unpaired_electrons": {"0": 1, "-1": 0}, "capture_of_a_carrier": {"charge_before": 0, "captures": "electron", "zero_phonon_line_eV": 3.58, "relaxation_energy_eV": 1.38, "mean_phonon_energy_meV": 60, "huang_rhys_factor": 22.8, "classical_barrier_to_nonradiative_capture_eV": 0.88, "emission_peak_if_radiative_eV": 2.2, "emission_width_at_300_K_eV": 0.75}}, "structure": {"cell": {"a": 7.904, "c": 6.739}, "sites": [["Ga", "9b", 0.1299, 0.8701, 0], ["P", "3a", 0, 0, 0.5894], ["O", "3a", 0, 0, 0.8238], ["O", "9b", 0.207, 0.793, 0.772], ["O", "9b", 0.2265, 0.7735, 0.1965]], "relaxed_in": "r²SCAN", "starting_structure": "a measured one from the Crystallography Open Database"}, "ground_state": {"method": "r²SCAN", "program": "our DFT code", "energy_above_hull_meV_per_atom": 0, "magnetic_order": "none"}, "notes_on_the_results": {"notes": ["Aligned by the mean electrostatic potential, HSE06's valence-band top lies 0.85 eV below r²SCAN's, and its conduction-band bottom 0.39 eV above r²SCAN's, whose gap is 4.20 eV with the supercell's settings. Unless it is said below, a deep level stays put while those edges move, so its depth changes by that edge's shift.", "The formation energies and levels are from single points in our DFT code with r²SCAN, at the same k-point, on the structures that VASP relaxed: the perfect cell's and the defect's at charges of +1, 0 and −1, and also as the trapped hole distorts it. The elements' energies are our DFT code's too, as the chemical potentials are. The structures, the spins, the orbitals that decide which states count and the relaxation that follows a capture are VASP's. So are r²SCAN's own gap and band edges above, and the energy by which the perfect crystal traps a carrier, which therefore compares only roughly with the energies here.", "At the level (0/−1) the hole is localised on a single O (one with 2 Ga and 1 Mg neighbours). Its energy is taken from the orbital that it empties, in the distorted cell with that orbital filled, since r²SCAN would spread it out, and moves with the valence-band top from r²SCAN to HSE06. It isn't known whether the defect can turn positive, since no starting structure put a second hole into the first one's distortion.", "At a charge of −1, it has 5 O at 1.92 to 2.15 Å, where Ga had 5 O at 1.86 to 2.14 Å. At a charge of 0 the defect has the localised hole. 84% of its orbital is on one O. The O's 2 bonds to Ga, of 1.83 Å, lengthen by 0.14 Å, and its bond to Mg, of 1.95 Å, lengthens by 0.09 Å.", "At a charge of 0 the defect can capture an electron from the conduction-band bottom, which frees 3.58 eV. The atoms then move, by 2.7 amu^½ Å in mass-weighted distance, and give 1.38 eV to phonons, so the emission peaks at 2.20 eV. Of that relaxation, 0.38 eV is the correction for the cell's size, mostly for the ions' polarisation beyond it. The motion and its forces are only those within the cell. By the forces that set off that motion, the phonons' mean energy is 60 meV, and so the Huang–Rhys factor is 23. That makes the band 0.68 eV wide at half its height in the cold, and 0.75 eV at 300 K. The two states' parabolas cross 0.88 eV up, which is the classical barrier to capture without light. Any error in HSE06's gap passes into these energies. Stiff modes rule the phonons' mean energy, so the Huang–Rhys factor is a lower bound. In our tests in GaN, this method's emission peaks were 0.15 to 0.9 eV too low.", "At a charge of +1, r²SCAN's own state would be stable. It is left out, since this method can't put a further hole's energy on the same footing as the trapped first one's, so the defect may well turn positive.", "These further numbers aren't settled. A state at a charge of +1 isn't counted, since this method can't put a further, loosely held hole on the same footing as the trapped first one. If it is counted, then by r²SCAN's own states, at +1, 0 and −1, without the trapped one, (+1/0) lies 0.84 eV above the valence-band top.", "By this method a hole also traps itself in the perfect crystal, by 0.89 eV, so no more than the rest of its depth binds it to the defect.", "O₂ is taken as no richer than at 1000 K and 1 bar, and all else is at 0 K. With the Fermi level less than 1.64 eV below the conduction-band bottom its energy is below zero, so it would form until it had pushed the Fermi level back.", "Only the nearest neighbours are listed, so longer bonds may be left out. HSE06 often makes so wide a gap too narrow, by a few tenths of an eV or, in the widest, by over 2 eV, so levels may lie further from one edge or both than is given, and one just inside the true gap may be missed. The edges' error also passes into the formation energies of charged states, and of those with a shallow or localised carrier."]}, "run_times": {"this_property": ["Our DFT code, r²SCAN single point, 6 runs: from 9 s (11 atoms, 100 k-points) to 70 s (88 atoms, 1 k-point, spin-polarised) on 4 vCPUs, summing to 3.6 min.", "Our DFT code, HSE06 single point with band energies (11 atoms, 54 k-points, bands at 3 k-points): 27 s on 16 vCPUs (AMD EPYC).", "Our DFT code, r²SCAN single point with band energies, 2 runs (11 atoms, 160 k-points): 10 s (bands at 18 k-points) and 14 s (bands at 4 k-points) on 4 vCPUs.", "Our DFT code, r²SCAN DFPT Γ-point phonons, permittivity and Born charges with their ground state (11 atoms, 100 k-points, further k-points of its own for the field's response): 19 s on 16 vCPUs (AMD EPYC).", "pydefect, finite-size charge corrections, 20 runs: 2 to 4 s each on 4 vCPUs (AMD EPYC), summing to 54 s.", "Its runs, timed or not, include those on the perfect crystal, and any on an element, but not those behind its hull of competing phases."]}}